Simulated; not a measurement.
{"formula": "Mg2Nb2MoO8", "space_group": "C2/c", "property": "Bader charges", "method": {"name": "r²SCAN+U (U = 2.7 eV on Mo), with Bader's analysis of the density", "program": "our DFT code", "known_error": "In our tests on over 100 crystals, our DFT code's and VASP's mean charges of an element differed by 0.01 e in the median, and by about 0.3 e at most, in perchlorates, where our DFT code's match a calculation with all the electrons."}, "notes": ["Sites are numbered by element in the order of the structure's list, and are given only where an element's atoms differ by 0.05 e or more.", "A Bader charge is not an oxidation state: in a salt it's usually smaller, and in an alloy it also counts how the atoms share the space.", "Our own script averages the atoms' charges, and gives any maximum of the density on a bond between two like atoms of a non-metal or metalloid to those atoms.", "The remaining notes are on the crystal's structure and ground state.", "In r²SCAN+U, our DFT code puts Mo₂O₃, of which our lists have no measured sample, 0.2 eV per Mo below a mixture of Mo and MoO₂, with the metal at its fitted energy. VASP, whose U acts on other orbitals, puts it 0.1 eV above. So the energy of a reaction in which trivalent Mo changes its valence is unsure by a few tenths of an eV per Mo, which can bear on the energy above the hull.", "The gap in r²SCAN+U may be too narrow, but a U on Mo or W can also open a gap in a crystal that is really a metal.", "r²SCAN+U can choose the wrong magnetic order, or give one to a crystal that really has none."], "caution": "The crystal's structure or ground state is in some doubt; see the notes after the results.", "structure": {"cell": {"a": 19.217, "b": 5.931, "c": 5.207, "beta": 91.16}, "sites": [["Mg", "8f", 0.2271, 0.1389, 0.2413], ["Nb", "8f", 0.1194, 0.3559, 0.7468], ["Mo", "4e", 0, 0.1373, 0.25], ["O", "8f", 0.0601, 0.1298, 0.5972], ["O", "8f", 0.0693, 0.3748, 0.0856], ["O", "8f", 0.187, 0.3975, 0.4412], ["O", "8f", 0.1922, 0.1497, 0.8779]], "relaxed_in": "r²SCAN+U (U = 2.7 eV on Mo)", "starting_structure": "a calculated one from the Alexandria database"}, "values": {"mean_charges_e": {"Mg": 1.75, "Nb": 2.67, "Mo": 2.02, "O": -1.36}, "charges_of_unlike_sites_e": {"O1": -1.23, "O2": -1.26, "O3": -1.46, "O4": -1.48}, "mean_basin_volumes_Å3": {"Mg": 4.8, "Nb": 9.7, "Mo": 12.3, "O": 13.4}}, "ground_state": {"method": "r²SCAN+U", "program": "our DFT code", "energy_above_hull_meV_per_atom": 86, "magnetic_order": "ferrimagnetic"}, "notes_on_the_results": {"notes": ["The remaining notes are on the crystal's structure and ground state.", "The lowest calculated mixture of competing phases rests on the fitted energy of Mo, with which that metal's compounds are usually off by 0.1 eV for each of its atoms, and seldom by over 0.3. Alloys and other metal-rich compounds of Mo are left out in r²SCAN+U, and one of them might lower the mixture.", "In its magnetic order, a distortion shifts atoms by up to 0.09 Å, which is averaged out in the structure that is given.", "A U works against bonds between atoms of Mo or W, and favours moments in their place. In this crystal, atoms of Mo or W have moments, and their polyhedra share edges or faces. Not all such neighbours really bond. But if these do, their moments, their couplings and the gap may be false, and a form with shorter bonds may be more stable. An oxide may also seem much more stable than it is: of 36 with such moments, the U lowered the energy above the hull in 28, and by over 100 meV per atom in 11."]}, "run_times": {"this_property": ["Our DFT code, r²SCAN+U single point with Bader charges (26 atoms, 128 k-points, spin-polarised): 69 s on 16 vCPUs (AMD EPYC)."]}}